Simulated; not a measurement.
{"film": "amorphous Y₂O₃", "guest": "Ca", "charge": "+2", "method": "Plane-wave PAW DFT in our DFT code, at Γ, in fixed periodic cells with one added atom of the guest. Many starts were proposed by a learned potential, and r²SCAN found every structure here, with a cutoff of 330 eV, coarse grids and a held total spin. Energies are single points at those structures, with a free spin and the program's search for lower electronic states, in r²SCAN, r²SCAN+rVV10 and PBEsol at 570 eV, and in HSE06 and DD-PBE0 at 510 eV. (The cutoffs are smooth, and the program's warnings quote their upper ends, 10% higher.) Another method may prefer another site, spin or path than r²SCAN's. DD-PBE0 is PBE0 with 1/ε∞ of exact exchange, here 0.26. A full shell with a wide gap was tested for a magnetic state only in r²SCAN. There is no spin–orbit coupling, and no thermal or zero-point term. A cell's highest filled and lowest empty Kohn–Sham levels are given where they lie at the guest, shifted for its images, which can put them outside the gap.", "cells": "The film is modelled by 6 periodic cells, with no surface, which were chosen from 12 for a low energy and a wide gap. First the learned potential PET-MAD-S 1.6 quenched them from the melt at a median rate of about 600 K/ps, with springs to keep hot anions from pairing. r²SCAN, in an earlier build of our DFT code, then aged each by keeping whichever of over 100 local disturbances lowered it, and r²SCAN+rVV10 relaxed it to zero stress. This record uses 1 of them. Cell 1 is left out, as its film partly crystallised during the searches.", "check_against_measurements": "This film and charge haven't been checked. In the method's main check, which it missed, singly charged ions' barriers in SiO₂ and As₂Se₃ were about a quarter too low. Six looser comparisons were from 56% too low to 31% too high, and four disputed or doubtful measurements were missed by factors of 2 to 9.", "known_errors": "Cells' barriers scatter by a median 21% of their mean. A missed chain leaves a barrier too high, and a missed site too low. Searched twice as hard from another seed, 11 barriers under 2.8 eV moved by a mean of 7% (37% at worst). Higher ones are usually too high: 11 moved by a mean of 12% (39% at worst), mostly downwards. The RPA, at r²SCAN's structures, differed from 113 full shells' barriers by a mean of 4%, and VASP's r²SCAN from 14 barriers by 1%. In cells four times as large, 9 barriers at charge +1 moved by a mean of 1.4%, and 3 other saddles weren't found again. Real films have rarer and deeper traps, and other defects, than a few small cells do.", "film_alone": {"atoms_in_a_cell": {"O": 63, "Y": 42}, "density_g_per_cm3": 5.19, "r²SCAN_permittivity_at_Γ_as_a_median_of_three_cells": {"static": 17.87, "optical": 3.85}, "gap_at_Γ_eV": {"r²SCAN": 4.22, "r²SCAN+rVV10": 4.15, "PBEsol": 3.64, "HSE06": 5.21, "DD-PBE0": 6.03}}, "definitions": "A cell's barrier is the highest top on the lowest chain of hops found that takes the guest from its lowest site to a site at least 10 Å away, and counts from the lowest site. The search, in r²SCAN, pulled the guest from the low sites in many directions, ran elastic bands between some of them, converged the saddles that mattered, and relaxed to both sides of each. The other methods were run only at the first site and r²SCAN's one or two highest tops, so they can miss their own highest. It's that atom's own barrier, with no field and no other defect. The charge is the whole cell's, and the barrier has no correction for its images. The film's strain energy is that of its atoms as they stand, with the guest taken away, over the untouched film. Its lasting change compares the last site with the first, each emptied and relaxed. Two of the film's atoms count as bonded up to 0.33 Å over their covalent radii's sum, unless both are Si, Ge, B or P and they share two or more N, O or C neighbours. A bond is listed as broken or made only if their distance also changes by over 0.5 Å, and a metal's contacts with metals, Si or Ge aren't listed.", "this_charge's_mean_energy_over_the_stablest_at_mid-gap_eV": {"r²SCAN": 0.0, "HSE06": 0.0}, "mean_barrier_eV": {"r²SCAN": 3.69, "r²SCAN+rVV10": 3.69, "PBEsol": 3.52, "HSE06": 3.78, "DD-PBE0": 3.8}, "methods_spread_percent_of_r²SCAN's": 8, "rates": {"about": "log₁₀ of the rate a second of such a move, from each method's mean barrier, with an assumed prefactor of 10¹³ a second, no field, and the film and the charge unchanged. An error of 0.2 eV is 1.5 powers of ten at 400 °C.", "100 °C": {"r²SCAN": -36.8, "r²SCAN+rVV10": -36.8, "PBEsol": -34.5, "HSE06": -38.1, "DD-PBE0": -38.3, "r²SCAN's_slowest_and_fastest_cells": [-36.9, -36.9]}, "400 °C": {"r²SCAN": -14.6, "r²SCAN+rVV10": -14.6, "PBEsol": -13.4, "HSE06": -15.3, "DD-PBE0": -15.5, "r²SCAN's_slowest_and_fastest_cells": [-14.7, -14.7]}}, "by_cell": {"cell 2": {"search": "7 paths that a learned potential proposed, 251 pulls and 13 bands met 112 sites and 26 converged saddles, in 12,010 force calls, of which the last 4,843 gained little or nothing.", "barrier_eV": {"r²SCAN": 3.69, "r²SCAN+rVV10": 3.69, "PBEsol": 3.52, "HSE06": 3.78, "DD-PBE0": 3.8}, "r²SCAN": {"lowest_site": {"film's_bonds_changed": {"broken": {"Y–O": 4}, "made": {"Y–O": 3}}, "neighbours_Å": "O 2.21, O 2.25, O 2.29, O 2.32, O 2.35, O 2.89", "guest's_Bader_charge_e": 1.52, "cell's_moment_μB": 0, "film's_strain_energy_eV": 2.58, "atoms_within_3.6_Å_of_the_guest_xyz": "O -1.53 0.63 1.47; O 1.62 -0.85 -1.32; O -0.49 1.43 -1.72; O 1.81 -0.17 1.44; O -1.48 -1.46 -1.11; O 1.29 2.49 0.72; Y 0.21 1.65 2.46; Y -2.20 0.32 -2.33; Y 0.31 -2.55 -1.98; Y 1.20 0.52 -3.01; Y 2.91 -1.82 0.26; Y 3.16 1.45 -0.06"}, "highest_top": {"distance_from_the_lowest_site_Å": 9.7, "film's_bonds_changed_since_then": {"broken": {"Y–O": 6}, "made": {"Y–O": 4}}, "neighbours_Å": "O 2.20, O 2.24, O 2.27, O 2.32, O 2.37, O 2.43, Y 2.76, Y 3.06", "guest's_Bader_charge_e": 1.48, "cell's_moment_μB": 0, "film's_strain_energy_eV": 4.74, "atoms_within_3.6_Å_of_the_guest_xyz": "O 1.82 0.27 -1.21; O -0.98 1.77 -0.98; O 1.01 1.46 1.42; O 0.97 -1.88 0.95; O -1.75 -0.21 1.58; O -0.81 -1.25 -1.91; Y -0.81 -2.62 -0.29; Y 2.81 -0.28 1.20; Y 0.75 1.61 -2.51; Y -2.92 1.37 0.34; Y -0.57 1.18 2.97; Y 0.26 3.27 0.19"}, "hops": [{"top_eV": 1.77, "top_is": "the highest point of a pull or a band, as no saddle converged", "neighbours_at_the_top_Å": "O 2.19, O 2.35, O 2.38, O 2.50, O 2.62, O 2.69, O 2.74, Y 2.89", "next_site_eV": 0.46, "neighbours_there_Å": "O 2.20, O 2.26, O 2.31, O 2.44, O 2.46", "guest_moves_Å": 1.1, "film's_largest_move_Å": 1.1}, {"top_eV": 2.37, "neighbours_at_the_top_Å": "O 2.15, O 2.16, O 2.25, O 2.29, O 2.55", "next_site_eV": 1.54, "neighbours_there_Å": "O 2.11, O 2.20, O 2.21, O 2.25, O 2.35", "guest_moves_Å": 3.7, "film's_largest_move_Å": 2.0, "lesser_sites_passed": 3}, {"top_eV": 2.36, "neighbours_at_the_top_Å": "O 2.15, O 2.16, O 2.24, O 2.27, O 2.68, O 2.70", "next_site_eV": 1.04, "neighbours_there_Å": "O 2.18, O 2.21, O 2.25, O 2.31, O 2.70, O 2.96, Y 3.08", "guest_moves_Å": 2.8, "film's_largest_move_Å": 1.9, "lesser_sites_passed": 4}, {"top_eV": 1.81, "neighbours_at_the_top_Å": "O 2.11, O 2.12, O 2.15, O 2.49, O 2.50", "next_site_eV": 0.56, "neighbours_there_Å": "O 2.15, O 2.27, O 2.30, O 2.45, O 2.52, O 2.82", "guest_moves_Å": 2.9, "film's_largest_move_Å": 1.8, "lesser_sites_passed": 3}, {"top_eV": 3.69, "neighbours_at_the_top_Å": "O 2.20, O 2.24, O 2.27, O 2.32, O 2.37, O 2.43, Y 2.76, Y 3.06", "next_site_eV": 0.13, "neighbours_there_Å": "O 2.19, O 2.27, O 2.31, O 2.40, O 2.76, O 2.82", "guest_moves_Å": 4.6, "film's_largest_move_Å": 3.8, "lesser_sites_passed": 7}, {"top_eV": 2.41, "neighbours_at_the_top_Å": "O 2.10, O 2.21, O 2.24", "next_site_eV": 1.63, "neighbours_there_Å": "O 2.24, O 2.24, O 2.24, O 2.33, O 2.35, Y 3.64", "guest_moves_Å": 3.8, "film's_largest_move_Å": 1.3, "lesser_sites_passed": 2}], "film's_bonds_changed_at_the_end": {"broken": {"Y–O": 5}, "made": {"Y–O": 5}}, "lasting_change_in_the_film_eV": 1.01}}}, "doubts": ["Some of these results are doubtful; see the notes after them."], "notes_on_the_results": {"doubts": ["In cell 2 the guest leaves the film damaged, so a lower way probably exists, which may be a collective one.", "In cell 2 a clearly lower chain also goes 10 Å, but was followed only as far as a shallow site, so the barrier may be too high.", "In the single step over the highest top in cell 2, one of the film's atoms moves 2.8 Å, and the guest only 0.3 Å. That may be what frees the guest, or a lower chain may avoid it."]}, "run_times": ["further relaxations at one charge, in r²SCAN at the searches' cutoff, in our DFT code (106 atoms): 56 s on one H100.", "a stretch of the search for hops, in r²SCAN at the searches' cutoff, in our DFT code, 2 runs (106 atoms): 293 to 732 s each on one H100.", "searches for saddles and their ends with a learned potential, and not DFT, 2 runs (106 atoms): 280 to 452 s each on one shared H100.", "saddles from proposed paths, in r²SCAN at the searches' cutoff, in our DFT code (106 atoms): 124 s on one H100.", "bands that could complete a lower chain, in r²SCAN at the searches' cutoff, in our DFT code (106 atoms): 41 s on one H100.", "single points in r²SCAN, with the search for lower states, in our DFT code, 4 runs (105 to 106 atoms): 258 to 608 s each on 8 vCPUs (AMD EPYC 9755).", "single points in r²SCAN, then r²SCAN+rVV10, then PBEsol, with the search for lower states, in our DFT code, 2 runs (106 atoms): 150 to 232 s each on 8 vCPUs (AMD EPYC 9755).", "single points in HSE06, then DD-PBE0, with the search for lower states, in our DFT code, 2 runs (106 atoms): 15 to 16 s each on one H100.", "relaxations of the film with the guest taken out, in r²SCAN at the searches' cutoff, in our DFT code (105 atoms): 494 s on 4 vCPUs (AMD EPYC 9755)."]}